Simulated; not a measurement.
{"material": "Ni₂In on ZnSe(001)", "family": "metallic compounds on III–V and II–VI semiconductors", "design": {"semiconductor": "ZnSe", "face": "(001)", "contact": "Ni2In"}, "name": "Ni₂In on ZnSe(001)", "semiconductor": "ZnSe", "semiconductor_face": "(001)", "contact": "Ni2In", "contact_structure": "relaxed from COD 7063465", "contact_space_group": "P6_3/mmc", "spin": "none, so any magnetic order is left out", "terminating_element": null, "segregated_element": null, "method": "Periodic cells of alternating semiconductor and contact, each with two interfaces and its own orientation of the contact, which takes the strain. The learned potential PET-MAD chose each cell's endings and arrangement. Our DFT code then relaxed all but the semiconductor's middle in r²SCAN (PAW, 480 eV). A barrier joins r²SCAN's Fermi level to the bulk's HSE06 band edges through the electrostatic potential in that middle, with spin–orbit coupling in the valence edge. It and the interface energy are means of the cell's two interfaces. The interface energy is against the bulk semiconductor and a bulk supercell of the strained contact that is free to distort, at the chemical potentials given, which are in the middle of any range that is left free, and against the pure element for any added atoms. That supercell has the area in which the cell was searched, and is at least 8 Å thick. The interface energy with no reservoir has each cell at the potentials that favour it least, of those that the two crystals allow. A relaxation has settled once its forces are under 0.12 eV/Å and the next step promises under 0.03 eV, or once they are under 0.35 eV/Å and two steps have gained under 0.03 eV.", "check_against_measurements": {"summary": "This method failed its comparison with measurements on such contacts. Against 47 published barriers of cleanly laid contacts on III–V crystals, nearly all pure metals and two on an antimony-covered face, it was 0.30 eV off (root mean square), and 0.19 eV too low on average. The difference between two contacts on one crystal was 0.22 eV off, which is worse than the 0.17 eV of predicting none, though the difference between two semiconductors under one metal did beat that. These compounds, the ordered alloys and interface energies are unchecked. So these values are this method's, and aren't known to be a real contact's.", "properties": {}}, "notes": ["with one cell, the barrier is that of the arrangement found, and another search could give a different one", "every interface is clean and at 0 K; the search lets the outer 3 to 4 Å of each crystal mix, which for a reactive metal can take up most or all of the contact, as that may be only 11 Å thick", "the search is short and can miss the lowest arrangement, and the barriers have no image lowering or band bending", "the k-mesh is shifted to leave out the zone's centre, so states at a band's very edge aren't sampled; a negative barrier means that the Fermi level lies in the band, and its size is rough", "VASP supplied the band edges' small steps from the k-mesh to the true extrema, and the spin–orbit shift", "the comparison with measurements above has no II–VI crystal; in a separate one, electron barriers on ZnS, ZnTe and CdTe were nearly 0.4 eV too low"], "caution": "Some of these results are doubtful; see the notes after them.", "electron_barrier_eV": 0.97, "hole_barrier_eV": 1.32, "hse06_band_gap_eV": 2.29, "interface_energy_J_per_m2": 0.73, "interface_energy_with_no_reservoir_J_per_m2": 1.16, "values_are": "means over the cells", "cells_without_a_result": 0, "barrier_standard_error_eV": 0.14, "barrier_standard_error_is": "from the 0.14 eV by which such a contact's cells usually scatter", "chemical_potentials_against_the_elements_eV": {"Zn": -0.85, "Se": -0.85, "Ni": -0.01, "In": -0.02}, "cells": [{"contact_face": "(10-11)", "contact_strains_percent": [-0.5, -0.9], "area_angstrom2": 80.3, "formula": "In31Ni51Se45Zn40", "electron_barrier_eV": 0.97, "hole_barrier_eV": 1.32, "interface_energy_J_per_m2": 0.73, "k_mesh": [4, 4, 1], "largest_force_eV_per_angstrom": 0.049, "relaxation_settled": true, "thickest_mixed_layer_angstrom": 0.0, "contact_atoms": 82, "contact_atoms_over_3.6_angstrom_from_the_semiconductors": 66, "structure_from_the_learned_potential": {"lattice_angstrom": [[4.007, 8.015, 0.0], [-8.015, 4.007, 0.0], [6.201, -0.17, 39.974]], "species": ["Ni", "Ni", "Ni", "Ni", "Ni", "Ni", "In", "In", "In", "Ni", "Ni", "Ni", "Ni", "Ni", "Ni", "In", "In", "In", "In", "In", "Ni", "Ni", "In", "Ni", "Ni", "Se", "Se", "Se", "Se", "Se", "Zn", "Zn", "Zn", "Zn", "Zn", "Se", "Se", "Se", "Se", "Se", "Zn", "Zn", "Zn", "Zn", "Zn", "Se", "Se", "Se", "Se", "Se", "Zn", "Zn", "Zn", "Zn", "Zn", "Se", "Se", "Se", "Se", "Se", "Zn", "Zn", "Zn", "Zn", "Zn", "Se", "Se", "Se", "Se", "Se", "Zn", "Zn", "Zn", "Zn", "Zn", "Se", "Se", "Se", "Se", "Se", "Zn", "Zn", "Zn", "Zn", "Zn", "Se", "Se", "Se", "Se", "Se", "Zn", "Zn", "Zn", "Zn", "Zn", "Se", "Se", "Se", "Se", "Se", "Zn", "Zn", "Zn", "Zn", "Zn", "Se", "Se", "Se", "Se", "Se", "Ni", "In", "In", "In", "In", "In", "Ni", "In", "In", "Ni", "Ni", "Ni", "Ni", "Ni", "Ni", "Ni", "Ni", "Ni", "In", "In", "In", "In", "In", "In", "Ni", "Ni", "Ni", "Ni", "Ni", "Ni", "Ni", "Ni", "Ni", "Ni", "Ni", "Ni", "In", "In", "In", "Ni", "Ni", "Ni", "In", "In", "In", "Ni", "Ni", "Ni", "Ni", "Ni", "Ni", "Ni", "Ni", "Ni", "In", "In", "In"], "cartesian_positions_angstrom": [[-1.193, 7.128, -18.669], [-5.52, 5.715, -18.594], [2.227, 8.375, -18.07], [-5.14, 5.704, -16.276], [-1.441, 7.042, -16.371], [2.874, 9.084, -15.839], [0.098, 9.159, -16.204], [-3.956, 8.041, -15.559], [0.735, 2.9, -15.214], [3.455, 6.701, -15.546], [-0.301, 5.419, -14.776], [-4.439, 3.538, -15.252], [1.187, 0.404, -15.028], [-2.861, 5.55, -15.296], [1.166, 7.452, -14.627], [-4.842, 5.37, -13.593], [-1.496, 7.311, -13.689], [-0.817, 0.329, -13.276], [2.069, 5.289, -13.634], [-2.294, 10.196, -14.038], [0.276, 9.587, -13.657], [-3.689, 8.33, -12.842], [-2.025, 3.331, -14.427], [-0.02, 4.016, -12.855], [0.564, 7.691, -12.249], [-0.024, 2.151, -11.442], [-4.033, 6.424, -11.347], [-4.031, 10.162, -11.363], [0.086, 9.806, -11.353], [0.025, 5.728, -11.208], [-6.051, 6.066, -9.959], [-1.946, 2.019, -9.931], [-1.985, 9.994, -9.994], [-2.046, 5.981, -9.898], [2.064, 5.989, -9.828], [-5.996, 4.019, -8.587], [-6.014, 7.993, -8.441], [2.031, 8.031, -8.49], [-2.037, 3.996, -8.49], [-2.009, 8.017, -8.529], [-4.042, 4.006, -7.088], [-0.025, 4.019, -7.064], [0.004, 8.022, -7.099], [-3.986, 8.006, -7.063], [-7.976, 4.008, -7.1], [-0.008, 10.019, -5.676], [-4.005, 6.001, -5.663], [-3.998, 10.023, -5.675], [0.001, 2.0, -5.673], [-0.005, 6.026, -5.67], [2.004, 6.011, -4.25], [-2.004, 2.004, -4.25], [-2.004, 6.011, -4.25], [-2.004, 10.018, -4.25], [-6.011, 6.011, -4.25], [2.004, 8.014, -2.834], [-2.004, 4.007, -2.834], [-2.004, 8.014, -2.834], [-6.011, 4.007, -2.834], [-6.011, 8.014, -2.834], [-4.007, 8.014, -1.417], [0.0, 0.0, -1.417], [0.0, 4.007, -1.417], [0.0, 8.014, -1.417], [-4.007, 4.007, -1.417], [-4.007, 10.018, 0.0], [0.0, 2.004, 0.0], [0.0, 6.011, 0.0], [0.0, 10.018, 0.0], [-4.007, 6.011, 0.0], [-2.004, 6.011, 1.417], [-2.004, 10.018, 1.417], [-6.011, 6.011, 1.417], [2.004, 6.011, 1.417], [-2.004, 2.004, 1.417], [-2.004, 8.014, 2.834], [-6.011, 4.007, 2.834], [-6.011, 8.014, 2.834], [2.004, 8.014, 2.834], [-2.004, 4.007, 2.834], [0.0, 4.007, 4.25], [0.0, 8.014, 4.25], [-4.007, 4.007, 4.25], [-4.007, 8.014, 4.25], [0.0, 0.0, 4.25], [-0.002, 6.016, 5.656], [0.012, 10.02, 5.674], [-4.014, 6.011, 5.677], [-4.019, 10.013, 5.677], [-0.006, 2.0, 5.672], [-1.999, 10.015, 7.068], [-6.021, 6.03, 7.088], [-1.997, 6.013, 7.068], [1.986, 6.004, 7.088], [-1.998, 1.987, 7.103], [-6.033, 4.006, 8.476], [1.96, 4.021, 8.532], [-1.887, 4.016, 8.495], [-2.032, 8.009, 8.502], [1.947, 7.99, 8.532], [-3.937, 4.029, 9.743], [-4.042, 11.99, 9.901], [-4.041, 8.107, 9.915], [-0.086, 7.88, 9.966], [0.034, 4.048, 10.086], [-4.082, 6.022, 11.165], [-0.023, 10.06, 11.154], [-0.01, 1.904, 11.412], [-3.912, 10.07, 11.391], [0.168, 5.997, 11.533], [-5.982, 5.725, 12.502], [-2.365, 1.74, 13.169], [-5.793, 3.225, 12.943], [2.644, 6.532, 13.648], [-0.995, 5.229, 13.852], [-3.83, 6.368, 13.794], [0.132, 1.007, 13.826], [1.323, 3.333, 14.486], [-2.17, 8.794, 14.369], [-1.239, 2.917, 15.086], [-4.171, 2.233, 14.988], [-4.575, 8.585, 15.315], [-5.604, 4.831, 14.924], [2.189, 8.45, 15.358], [-3.166, 4.388, 15.489], [-3.259, 11.006, 15.269], [1.099, 5.709, 15.596], [-2.109, 6.689, 15.689], [-0.015, 7.936, 16.518], [0.297, 1.266, 16.582], [-4.331, 6.458, 16.889], [-5.289, 3.354, 17.074], [-0.965, 4.743, 16.974], [3.079, 6.305, 17.166], [-2.69, 2.397, 16.941], [-2.565, 8.938, 16.97], [1.518, 3.796, 17.158], [-3.198, 4.494, 18.108], [0.766, 5.978, 18.339], [-2.969, 10.469, 18.879], [-1.873, 6.959, 18.296], [2.041, 8.496, 18.112], [-6.015, 5.49, 18.662], [-4.139, 8.275, 18.726], [-0.639, 9.38, 18.564], [-0.544, 2.717, 18.424], [-2.176, 8.588, 20.508], [-2.672, 2.687, 19.828], [1.428, 3.744, 19.777], [-5.093, 3.536, 19.865], [-1.142, 5.007, 19.784], [2.792, 6.231, 19.81], [-3.699, 6.007, 20.076], [0.587, 7.74, 20.14], [-0.19, 0.728, 20.023], [-1.758, 6.19, 22.023], [2.499, 7.335, 21.978], [-5.934, 5.283, 21.23], [0.088, 7.646, 22.652], [-0.031, 1.156, 22.654], [-4.092, 6.545, 22.643], [-2.484, 8.292, 23.087], [-2.386, 1.512, 22.154], [1.421, 3.225, 22.419], [-4.748, 2.161, 22.937], [-1.042, 3.732, 22.375], [3.256, 4.961, 22.099]]}, "structure_relaxed_in_r2scan": {"lattice_angstrom": [[4.007, 8.015, 0.0], [-8.015, 4.007, 0.0], [6.147, -0.136, 39.994]], "species": ["Ni", "Ni", "Ni", "Ni", "Ni", "Ni", "In", "In", "In", "Ni", "Ni", "Ni", "Ni", "Ni", "Ni", "In", "In", "In", "In", "In", "Ni", "Ni", "In", "Ni", "Ni", "Se", "Se", "Se", "Se", "Se", "Zn", "Zn", "Zn", "Zn", "Zn", "Se", "Se", "Se", "Se", "Se", "Zn", "Zn", "Zn", "Zn", "Zn", "Se", "Se", "Se", "Se", "Se", "Zn", "Zn", "Zn", "Zn", "Zn", "Se", "Se", "Se", "Se", "Se", "Zn", "Zn", "Zn", "Zn", "Zn", "Se", "Se", "Se", "Se", "Se", "Zn", "Zn", "Zn", "Zn", "Zn", "Se", "Se", "Se", "Se", "Se", "Zn", "Zn", "Zn", "Zn", "Zn", "Se", "Se", "Se", "Se", "Se", "Zn", "Zn", "Zn", "Zn", "Zn", "Se", "Se", "Se", "Se", "Se", "Zn", "Zn", "Zn", "Zn", "Zn", "Se", "Se", "Se", "Se", "Se", "Ni", "In", "In", "In", "In", "In", "Ni", "In", "In", "Ni", "Ni", "Ni", "Ni", "Ni", "Ni", "Ni", "Ni", "Ni", "In", "In", "In", "In", "In", "In", "Ni", "Ni", "Ni", "Ni", "Ni", "Ni", "Ni", "Ni", "Ni", "Ni", "Ni", "Ni", "In", "In", "In", "Ni", "Ni", "Ni", "In", "In", "In", "Ni", "Ni", "Ni", "Ni", "Ni", "Ni", "Ni", "Ni", "Ni", "In", "In", "In"], "cartesian_positions_angstrom": [[-1.167, 7.07, -18.668], [-5.467, 5.681, -18.602], [2.318, 8.335, -18.1], [-5.18, 5.73, -16.293], [-1.412, 7.084, -16.375], [2.848, 9.061, -15.836], [0.109, 9.226, -16.196], [-3.955, 8.075, -15.584], [0.693, 2.912, -15.237], [3.457, 6.716, -15.505], [-0.332, 5.414, -14.802], [-4.48, 3.591, -15.222], [1.182, 0.438, -14.967], [-2.865, 5.607, -15.28], [1.122, 7.475, -14.643], [-4.846, 5.494, -13.623], [-1.479, 7.348, -13.684], [-0.849, 0.336, -13.269], [2.027, 5.286, -13.664], [-2.321, 10.212, -14.002], [0.25, 9.63, -13.632], [-3.754, 8.274, -12.884], [-2.059, 3.368, -14.418], [-0.052, 3.996, -12.85], [0.619, 7.699, -12.265], [-0.042, 2.131, -11.426], [-4.041, 6.393, -11.325], [-3.991, 10.135, -11.379], [0.08, 9.766, -11.33], [0.045, 5.734, -11.223], [-6.064, 6.066, -9.953], [-1.952, 2.029, -9.918], [-1.982, 9.981, -9.977], [-2.011, 5.98, -9.906], [2.082, 5.98, -9.845], [-5.995, 4.015, -8.58], [-6.013, 7.994, -8.435], [2.035, 8.024, -8.493], [-2.036, 4.002, -8.479], [-2.001, 8.006, -8.513], [-4.046, 4.006, -7.087], [-0.022, 4.017, -7.062], [0.014, 8.017, -7.099], [-3.987, 8.002, -7.063], [-7.977, 4.005, -7.104], [-0.006, 10.017, -5.672], [-4.006, 5.999, -5.658], [-3.999, 10.022, -5.671], [0.002, 1.995, -5.67], [-0.003, 6.025, -5.663], [2.004, 6.011, -4.25], [-2.004, 2.004, -4.25], [-2.004, 6.011, -4.25], [-2.004, 10.018, -4.25], [-6.011, 6.011, -4.25], [2.004, 8.014, -2.834], [-2.004, 4.007, -2.834], [-2.004, 8.014, -2.834], [-6.011, 4.007, -2.834], [-6.011, 8.014, -2.834], [-4.007, 8.014, -1.417], [0.0, 0.0, -1.417], [0.0, 4.007, -1.417], [0.0, 8.014, -1.417], [-4.007, 4.007, -1.417], [-4.007, 10.018, 0.0], [0.0, 2.004, 0.0], [0.0, 6.011, 0.0], [0.0, 10.018, 0.0], [-4.007, 6.011, 0.0], [-2.004, 6.011, 1.417], [-2.004, 10.018, 1.417], [-6.011, 6.011, 1.417], [2.004, 6.011, 1.417], [-2.004, 2.004, 1.417], [-2.004, 8.014, 2.834], [-6.011, 4.007, 2.834], [-6.011, 8.014, 2.834], [2.004, 8.014, 2.834], [-2.004, 4.007, 2.834], [0.0, 4.007, 4.25], [0.0, 8.014, 4.25], [-4.007, 4.007, 4.25], [-4.007, 8.014, 4.25], [0.0, 0.0, 4.25], [0.004, 6.016, 5.65], [0.016, 10.019, 5.668], [-4.007, 6.011, 5.67], [-4.015, 10.014, 5.669], [-0.002, 2.0, 5.666], [-1.994, 10.01, 7.065], [-6.016, 6.03, 7.088], [-1.991, 6.014, 7.068], [1.991, 6.01, 7.088], [-1.995, 1.987, 7.104], [-6.019, 4.003, 8.461], [1.969, 4.022, 8.517], [-1.877, 4.018, 8.487], [-2.022, 8.008, 8.495], [1.949, 7.994, 8.522], [-3.928, 4.045, 9.738], [-4.031, 11.996, 9.881], [-4.04, 8.096, 9.906], [-0.083, 7.876, 9.97], [0.049, 4.055, 10.081], [-4.03, 6.025, 11.173], [0.003, 10.063, 11.158], [0.037, 1.905, 11.385], [-3.897, 10.069, 11.372], [0.192, 5.999, 11.532], [-5.944, 5.737, 12.509], [-2.328, 1.696, 13.139], [-5.804, 3.222, 12.93], [2.623, 6.495, 13.618], [-0.984, 5.212, 13.858], [-3.828, 6.381, 13.823], [0.141, 1.022, 13.803], [1.32, 3.332, 14.507], [-2.167, 8.811, 14.397], [-1.272, 2.896, 15.059], [-4.123, 2.238, 14.955], [-4.596, 8.611, 15.312], [-5.602, 4.83, 14.924], [2.208, 8.399, 15.339], [-3.178, 4.402, 15.529], [-3.306, 11.029, 15.265], [1.075, 5.709, 15.607], [-2.056, 6.681, 15.688], [-0.006, 7.963, 16.514], [0.299, 1.278, 16.564], [-4.304, 6.475, 16.874], [-5.314, 3.319, 17.045], [-0.977, 4.719, 16.991], [3.068, 6.293, 17.186], [-2.683, 2.385, 16.915], [-2.59, 8.916, 16.981], [1.517, 3.761, 17.188], [-3.249, 4.453, 18.117], [0.768, 5.968, 18.334], [-2.965, 10.431, 18.879], [-1.869, 6.952, 18.304], [2.027, 8.505, 18.114], [-5.983, 5.513, 18.628], [-4.187, 8.244, 18.741], [-0.638, 9.379, 18.581], [-0.541, 2.693, 18.429], [-2.196, 8.575, 20.511], [-2.661, 2.67, 19.859], [1.412, 3.725, 19.81], [-5.103, 3.522, 19.849], [-1.139, 4.979, 19.802], [2.793, 6.228, 19.838], [-3.678, 5.989, 20.07], [0.568, 7.726, 20.128], [-0.144, 0.686, 19.955], [-1.773, 6.195, 22.044], [2.46, 7.384, 21.983], [-5.912, 5.264, 21.228], [0.028, 7.709, 22.631], [-0.037, 1.168, 22.58], [-4.102, 6.566, 22.591], [-2.495, 8.339, 23.069], [-2.425, 1.582, 22.231], [1.424, 3.237, 22.418], [-4.794, 2.224, 22.944], [-1.034, 3.757, 22.45], [3.228, 5.005, 22.16]]}}], "notes_on_the_results": {"notes": ["in cell 1 the two interfaces together are rich in the semiconductor's anions, as the search could choose among a face's endings and add atoms; a real contact with fewer to draw on could have another barrier", "at this strain the contact's ideal crystal is unstable, and distorts in the cell as it does in the bulk; the interface energy is rough, since a thin film needn't distort just as that bulk does, and each 0.03 eV an atom between them is worth about 0.2 J/m², or 34% of the interface energy", "the search could add or remove atoms at the chemical potentials given, as if from a reservoir, and the interface energy includes what that gained; had the two crystals been their only source, with pure elements left over, the same cells would give 1.16 J/m², or less if those elements reacted in turn", "the calculated gap is 0.2 to 0.4 eV narrower than the measured one"]}, "run_times": ["structure search with the learned potential PET-MAD (167 atoms): 814 s on 16 vCPUs (AMD EPYC).", "r²SCAN relaxation in our DFT code (167 atoms): 318 s on 16 vCPUs (AMD EPYC).", "r²SCAN single point in our DFT code (167 atoms): 969 s on 60 vCPUs (AMD EPYC).", "relaxation of the strained bulk contact with the learned potential PET-MAD (6 atoms): 16 s on 4 vCPUs (AMD EPYC).", "relaxations of a shaken bulk supercell with the learned potential PET-MAD (72 atoms): 80 s on 16 vCPUs (AMD EPYC).", "r²SCAN relaxation of a bulk supercell of the contact in our DFT code (72 atoms): 45 s on 16 vCPUs (AMD EPYC).", "r²SCAN single point of a bulk supercell of the contact in our DFT code, 2 runs (72 atoms): 21 to 57 s each on 16 vCPUs (AMD EPYC).", "r²SCAN single points of the bulk references in our DFT code (6 atoms): 6 s on 16 vCPUs (Intel Xeon)."]}